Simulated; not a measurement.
{"series": "Core levels after adsorption of H on the close-packed faces of bare metals", "what_changes": "the metal", "about": "These values are gathered from the members' own records, and the series may have further members that aren't given here. A pair of members is compared in the methods that have both. The methods disagree on it if two put it in opposite orders, each by more than any stated margin, and it's otherwise too close to tell if one is within that margin. Signs are counted likewise. A percentage is null where the mean size is within the margin. Agreement between methods doesn't show that they're right.", "quantities": [{"quantity": "shift from the substrate's own line, of a surface atom that the species has changed, in eV", "methods_and_checks": ["Plane-wave PAW DFT in VASP 6.6.1, as the difference of total energies with and without a core hole, corrected on a surface for the hole's periodic images. Each functional takes the same structure, which r²SCAN+rVV10 in our DFT code relaxed, mostly from a learned potential's proposal. Each element's binding energies are tied to one measured line, so the functionals' agreement on their size shows little, and it's their changes between members that test them. The runs have a frozen core, and on our test molecules r²SCAN's 2p shifts of Al, Si, P and S were on average 6 to 7% larger than all-electron PySCF's, by up to 0.6 eV, and some metals' were off by as large a share or more. A small shift whose initial- and final-state parts nearly cancel can be off by a larger one. A member with unlike atoms of an element gives the sort that its note names. Unless the quantity names an element, that atom can be of another element from one member to the next, as the one that binds comes first. Outside metals each face has its own zero, its vacuum level, so a change of binding energy between faces includes that of their potentials, and spectra wouldn't show it as it stands. Members can differ in their site and coverage, and their own records have the known errors."], "members": [{"member": "bare Co(0001)", "note": "2p3/2 of surface Co bonded to H and 9 Co; its own record has a doubt", "r²SCAN": -0.08, "RPBE": -0.14, "PBEsol": -0.16}, {"member": "bare Cu(111)", "note": "2p3/2 of surface Cu bonded to H and 9 Cu", "r²SCAN": -0.11, "RPBE": -0.1, "PBEsol": -0.1}, {"member": "bare Mo(110)", "note": "3d5/2 of surface Mo bonded to H and 10 Mo", "r²SCAN": -0.15, "RPBE": -0.17, "PBEsol": -0.17}, {"member": "bare Ru(0001)", "note": "3d5/2 of surface Ru bonded to H and 9 Ru", "r²SCAN": -0.31, "RPBE": -0.31, "PBEsol": -0.3}, {"member": "bare Rh(111)", "note": "3d5/2 of surface Rh bonded to H and 9 Rh", "r²SCAN": -0.41, "RPBE": -0.42, "PBEsol": -0.43}, {"member": "bare Pd(111)", "note": "3d5/2 of surface Pd bonded to H and 9 Pd", "r²SCAN": -0.02, "RPBE": -0.06, "PBEsol": -0.08}, {"member": "bare W(110)", "note": "4f7/2 of surface W bonded to H and 10 W; its sort is unchecked against measurements", "r²SCAN": -0.16, "RPBE": -0.16, "PBEsol": -0.15}, {"member": "bare Ir(111)", "note": "4f7/2 of surface Ir bonded to H and 9 Ir", "r²SCAN": -0.26, "RPBE": -0.27, "PBEsol": -0.29}, {"member": "bare Pt(111)", "note": "4f7/2 of surface Pt bonded to H and 9 Pt", "r²SCAN": -0.21, "RPBE": -0.24, "PBEsol": -0.24}], "agreement": {"margin": 0.1, "all methods": {"on_each_member's_sign": {"agree": 6, "disagree": 0, "too_close_to_tell": 3}, "on_each_pair's_order": {"agree": 16, "disagree": 0, "too_close_to_tell": 20}}, "RPBE against r²SCAN": {"on_each_member's_sign": {"agree": 6, "disagree": 0, "too_close_to_tell": 3}, "on_each_pair's_order": {"agree": 17, "disagree": 0, "too_close_to_tell": 19}, "mean_difference": -0.0178, "mean_absolute_difference_as_percent_of_the_mean_size": 10.5, "mean_absolute_difference_in_changes_between_members_as_percent_of_their_mean_size": 18.0}, "PBEsol against r²SCAN": {"on_each_member's_sign": {"agree": 6, "disagree": 0, "too_close_to_tell": 3}, "on_each_pair's_order": {"agree": 17, "disagree": 0, "too_close_to_tell": 19}, "mean_difference": -0.0233, "mean_absolute_difference_as_percent_of_the_mean_size": 15.8, "mean_absolute_difference_in_changes_between_members_as_percent_of_their_mean_size": 25.3}}}]}